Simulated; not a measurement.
{"formula": "TiAl", "space_group": "P4/mmm", "property": "the elastic constants, and the bulk, shear and Young's moduli", "method": {"name": "small strains, starting from the crystal as relaxed in BLYP", "program": "our DFT code", "run_in": "BLYP", "as_run": ["Our DFT code strained the relaxed crystal, in BLYP."], "in_general": "The cell is strained slightly along each independent direction, its atoms are relaxed, and the elastic constants are read from the stresses, in the ground state's own method and magnetic order. The moduli are Hill's means for a dense polycrystal at 0 K. They say how a perfect crystal gives at first, and nothing of when it yields or breaks. Our DFT code, VASP or ABINIT gives the forces and stresses, and our own scripts fit the constants to them. Outside our DFT code they also relax the atoms, and they correct VASP's stress for its cutoff."}, "notes": ["Our DFT code strained the relaxed crystal, in BLYP."], "structure": {"cell": {"a": 2.845, "c": 4.123}, "sites": [["Ti", "1a", 0, 0, 0], ["Al", "1d", 0.5, 0.5, 0.5]], "relaxed_in": "BLYP", "starting_structure": "a calculated one from the Materials Project"}, "values": {"bulk_modulus_in_GPa": 104, "shear_modulus_in_GPa": 61, "Young's_modulus_in_GPa": 153}, "notes_on_the_results": {"notes": ["Elastic constants in GPa (atoms relaxed under strains of about 2%, x along a and y in the plane of a and b): C₁₁ = 179, C₁₂ = 60.3, C₁₃ = 75.0, C₃₃ = 157, C₄₄ = 92.7, C₆₆ = 38.9.", "A polycrystal, by Hill's mean: bulk modulus 104 GPa, shear modulus 61.1 GPa, Young's modulus 153 GPa, Poisson's ratio 0.25."]}, "run_times": {"this_calculation": ["Our DFT code, BLYP relaxation in a fixed cell for the elastic constants, 4 runs (2 atoms, 16,820 k-points, 1 step): 3 to 8 s each on 16 vCPUs, summing to 22 s."]}}